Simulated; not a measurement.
{"formula": "(NH4)2FeCl5·H2O", "space_group": "Pnma", "property": "band gap", "method": {"name": "HSE06, without phonons or spin–orbit coupling", "program": "dft", "known_error": "In our tests on 44 magnetic insulators of 3d metals, HSE06 missed the measured gap, mostly an edge of absorption, by 0.7 eV on average, and was usually too wide."}, "notes": ["Excitations within a partly filled d shell can absorb light far below this gap.", "Coordinates of k are in the reciprocal axes of the conventional cell.", "The remaining notes are on the crystal's structure and ground state.", "r²SCAN+U+rVV10 can choose the wrong magnetic order, or give one to a crystal that really has none."], "structure": {"cell": {"a": 13.308, "b": 9.951, "c": 6.861}, "sites": [["N", "8d", 0.1387, 0.0076, 0.1706], ["H", "8d", 0.0355, 0.6708, 0.5502], ["H", "8d", 0.1116, 0.581, 0.1144], ["H", "8d", 0.1013, 0.0877, 0.1094], ["H", "8d", 0.1289, 0.4913, 0.3189], ["H", "8d", 0.2142, 0.0163, 0.1423], ["Fe", "4c", 0.1259, 0.25, 0.6771], ["O", "4c", 0.5043, 0.25, 1.0184], ["Cl", "4c", 0.006, 0.25, 0.9532], ["Cl", "4c", 0.2366, 0.25, 0.4172], ["Cl", "4c", 0.2562, 0.25, 0.8988], ["Cl", "8d", 0.1092, 0.0093, 0.6674]], "relaxed_in": "r²SCAN+U+rVV10 (U = 2.5 eV on Fe)", "starting_structure": "a measured one from the Crystallography Open Database"}, "values": {"band_gap_eV": 3.06, "gap_type": "direct", "valence_top_at": "zone-boundary point k = (0, 0.5, 0)", "conduction_bottom_at": "zone-boundary point k = (0, 0.5, 0)", "least_direct_gap_eV": 3.06, "sizes_of_the_largest_moments_within_atomic_spheres_μB": {"Fe": 4.0, "Cl": 0.14}}, "measured": ["Measured on (NH4)2FeCl5(H2O) (P21/c): ordered moment 3.8 μB (single crystal, for Fe, 2 K, incommensurate cycloidal structure, zero field, neutron diffraction)."], "ground_state": {"method": "r²SCAN+U+rVV10", "program": "dft", "energy_above_hull_meV_per_atom": 0, "band_gap_eV": 2.22, "magnetic_order": "antiferromagnetic"}, "notes_on_the_results": {"notes": ["The valence bands are as high at Γ, to within 0.01 eV.", "The conduction bands are as low at the zone-boundary point k = (0, 0.5, 0.5), to within 0.01 eV."]}, "run_times": {"this_property": ["HSE06 single point with band energies (76 atoms, 12 k-points, bands at 6 k-points, spin-polarised): 96 s on 32 vCPUs (AMD EPYC)."]}}